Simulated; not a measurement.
{"formula": "Mg2SiO4", "space_group": "Pnma", "property": "point defect", "of": {"defect": "Cl on O's site", "site": ["O", "8d", 0.163, 0.5326, 0.2764]}, "method": {"name": "r²SCAN supercell at one k-point, searched from several starting structures in PBEsol, corrected for its size, and set against HSE06's band edges", "program": "VASP 6.6.1, with our DFT code for the band edges and the permittivity, and pydefect 0.10.1 for the correction", "known_error": "Twenty donors' levels were 0.15 eV from measured ones on average, but the seven deeper than 0.1 eV were 0.4 off and the worst 1.4; formation energies were 0.5 eV off for Schottky and Frenkel pairs, nearly all in halides, and a like calculation of neutral oxygen vacancies was 0.8 eV off."}, "notes": ["The remaining notes are on the crystal's structure and ground state.", "The gap in r²SCAN is typically 20 to 30% too narrow, by our tests."], "caution": "Some of these results are doubtful; see the notes after them.", "values": {"host_band_gap_eV": 6.7, "stable_charges": null, "transition_levels": [{"charges": "+1/0", "above_valence_band_eV": null, "below_conduction_band_eV": null}, {"charges": "0/-1", "above_valence_band_eV": null, "below_conduction_band_eV": null}], "formation_energy_with_fermi_level_at_valence_band_top_eV": {"+1": -1.71, "0": null, "-1": 9.37}, "formation_energy_with_fermi_level_in_mid_gap_eV": 1.64, "growth_for_these_energies": {"favours_the_defect": "most", "chemical_potentials_from_elements_at_0_K_eV": {"Cl": -2.42, "O": -4.57}, "in_equilibrium_with": ["elemental Si", "solid MgCl₂ from the Materials Project"]}, "unpaired_electrons": {"+1": 0, "0": 1, "-1": 0}}, "structure": {"cell": {"a": 10.184, "b": 5.974, "c": 4.752}, "sites": [["Mg", "4a", 0, 0, 0], ["Mg", "4c", 0.2232, 0.25, 0.4913], ["Si", "4c", 0.4062, 0.25, 0.9259], ["O", "4c", 0.0535, 0.25, 0.7221], ["O", "4c", 0.4085, 0.25, 0.2659], ["O", "8d", 0.163, 0.5326, 0.2764]], "relaxed_in": "r²SCAN", "starting_structure": "a measured one from the Crystallography Open Database"}, "ground_state": {"method": "r²SCAN", "program": "our DFT code", "energy_above_hull_meV_per_atom": 0, "magnetic_order": "none"}, "notes_on_the_results": {"notes": ["Charges from +1 to −1 were calculated, in a supercell of 112 atoms whose images lie 11.2 Å apart. There, at one mean-value k-point, away from Γ, VASP relaxed eleven defect structures with PBEsol, and then, with r²SCAN, the best at each charge that the defect held. A relaxation stops, often at its first step in the second functional, once it is predicted to gain under 4 meV more in the first or 8 meV in the second, and that gain is counted. One that runs out of steps may have up to 50 meV left. The size correction (after Kumagai and Oba) uses a static permittivity of 6.7 to 7.2 by axis. Of three sites it is on the one that is lowest at a charge of +1, by 0.40 and 1.28 eV in PBEsol. Its other charges were started only there, and on another site its levels may differ.", "Aligned by the mean electrostatic potential, HSE06's valence-band top lies 0.86 eV below r²SCAN's, and its conduction-band bottom 0.19 eV above r²SCAN's, whose gap is 5.65 eV with the supercell's settings. Unless it is said below, a deep level stays put while those edges move, so its depth changes by that edge's shift.", "The charges' crossing (+1/−1) lies 5.54 eV above the valence-band top.", "At a charge of +1, it has 1 Si at 2.13 Å and 3 Mg at 2.36 to 2.45 Å, where O had 1 Si at 1.64 Å and 3 Mg at 2.07 to 2.21 Å. At a charge of −1, it has 3 Mg at 2.25 to 2.37 Å, where O had 1 Si at 1.64 Å and 3 Mg at 2.07 to 2.21 Å (of which 1 Si is now 2.90 Å away), and lies 0.3 Å off the site, and one Si atom has moved 1.0 Å away from the defect's site. At a charge of 0 the defect has the localised electron. 38% of its orbital is on one Si, with 21% on one Cl and 27% in all on two O nearby. The Si's 3 bonds to O, of 1.59 to 1.63 Å, lengthen by 0.06 Å, and its bond to Cl, of 2.13 Å, lengthens by 0.48 Å. The Si moves 0.23 Å relative to those neighbours.", "The following capture's numbers are only for information, and aren't settled, since the energy of one of its two charges isn't. At a charge of 0 the defect can capture a hole from the valence-band top, which frees 5.10 eV. The atoms then move, by 4.5 amu^½ Å in mass-weighted distance, and give 2.64 eV to phonons, so the emission peaks at 2.46 eV. Of that relaxation, 0.41 eV is the correction for the cell's size, mostly for the ions' polarisation beyond it. The motion and its forces are only those within the cell. By the forces that set off that motion, the phonons' mean energy is 54 meV, and so the Huang–Rhys factor is 49. That makes the band 0.89 eV wide at half its height in the cold, and 1.01 eV at 300 K. The two states' parabolas cross 0.57 eV up, which is the classical barrier to capture without light. Any error in HSE06's gap passes into these energies.", "At a charge of 0 the electron is loosely trapped. In our tests such ones came out up to 1.1 eV deeper than in HSE06, so that charge's energy and levels aren't settled.", "These numbers aren't settled, and are only for information. The charges that came out stable are +1, 0 and −1. With the Fermi level at the valence-band top, the formation energy came out at 3.39 eV at a charge of 0. A localised carrier's energy is from an orbital of the distorted cell without it, and moves with its band edge from r²SCAN to HSE06. Counted from the valence-band top, the runs put the level (+1/0) at 5.10 eV and the level (0/−1) at 5.98 eV.", "Cl₂ and O₂ are taken as no richer than at 1000 K and 1 bar, and all else is at 0 K. With the Fermi level less than 1.71 eV above the valence-band top its energy is below zero, so it would form until it had pushed the Fermi level back.", "Only the nearest neighbours are listed, so longer bonds may be left out. HSE06 often makes so wide a gap too narrow, by a few tenths of an eV or, in the widest, by over 2 eV, so levels may lie further from one edge or both than is given, and one just inside the true gap may be missed. The edges' error also passes into the formation energies of charged states, and of those with a shallow or localised carrier.", "The remaining notes are on the crystal's structure and ground state.", "Only estimates put some other structures of this formula higher, so one may still be lower. They rest partly on a stored DFT result in ABINIT's r²SCAN, shifted by a fit to the scale of our DFT code's r²SCAN, and partly on structures that a learned potential relaxed, and DFT didn't."]}, "run_times": {"this_property": ["Our DFT code, r²SCAN single point (28 atoms, 36 k-points): 11 s on 4 vCPUs (AMD EPYC).", "Our DFT code, HSE06 single point (28 atoms, 16 k-points): 35 s on 16 vCPUs (AMD EPYC).", "Our DFT code, r²SCAN single point with band energies (28 atoms, 90 k-points, bands at 4 k-points): 19 s on 4 vCPUs (AMD EPYC).", "Our DFT code, r²SCAN DFPT Γ-point phonons, permittivity and Born charges with their ground state (28 atoms, 36 k-points, further k-points of its own for the field's response): 73 s on 16 vCPUs (Intel Xeon).", "pydefect, finite-size charge corrections, 13 runs: 2 to 3 s each on 4 vCPUs (AMD EPYC), summing to 31 s.", "Its runs, timed or not, include those on the perfect crystal, and any on an element, but not those behind its hull of competing phases."]}}